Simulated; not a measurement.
{"formula": "C6H4N2O6", "space_group": "P2_1/c", "property": "Bader charges", "method": {"name": "r²SCAN+rVV10, with Bader's analysis of the density", "program": "our DFT code", "known_error": "In our tests on over 100 crystals, our DFT code's and VASP's mean charges of an element differed by 0.01 e in the median, and by about 0.3 e at most, in perchlorates, where our DFT code's match a calculation with all the electrons."}, "notes": ["Sites are numbered by element in the order of the structure's list, and are given only where an element's atoms differ by 0.05 e or more.", "A Bader charge is not an oxidation state: in a salt it's usually smaller, and in an alloy it also counts how the atoms share the space.", "Our own script averages the atoms' charges, and gives any maximum of the density on a bond between two like atoms of a non-metal or metalloid to those atoms.", "The remaining notes are on the crystal's structure and ground state.", "In a crystal of molecules, the gap in r²SCAN+rVV10 was typically 35 to 45% narrower than by G₀W₀ in our tests."], "values": {"mean_charges_e": {"C": 0.36, "H": 0.41, "O": -0.73, "N": 0.3}, "charges_of_unlike_sites_e": {"C1": 0.68, "C2": 0.05, "C3": 0.34, "C4": 0.7, "C5": 0.06, "C6": 0.34, "H1": 0.66, "H2": 0.14, "H3": 0.18, "H4": 0.66, "O1": -1.2, "O2": -0.54, "O3": -0.48, "O4": -1.19, "O5": -0.52, "O6": -0.48}, "mean_basin_volumes_Å3": {"C": 8.9, "H": 3.4, "O": 15.3, "N": 6.9}}, "structure": {"cell": {"a": 11.614, "b": 4.879, "c": 12.196, "beta": 89.78}, "sites": [["C", "4e", 0.1335, 0.1564, 0.4661], ["C", "4e", 0.1723, 0.2031, 0.0577], ["C", "4e", 0.1994, 0.569, 0.926], ["C", "4e", 0.2754, 0.2293, 0.6083], ["C", "4e", 0.3002, 0.6455, 0.9775], ["C", "4e", 0.3385, 0.5003, 0.0675], ["H", "4e", 0.024, 0.1279, 0.3535], ["H", "4e", 0.122, 0.0337, 0.0891], ["H", "4e", 0.35, 0.6842, 0.446], ["H", "4e", 0.3851, 0.1819, 0.2164], ["O", "4e", 0.0366, 0.2395, 0.4202], ["O", "4e", 0.0747, 0.6481, 0.7838], ["O", "4e", 0.2211, 0.5813, 0.3023], ["O", "4e", 0.3098, 0.1153, 0.1904], ["O", "4e", 0.4856, 0.0622, 0.6903], ["O", "4e", 0.4966, 0.7194, 0.5781], ["N", "4e", 0.1641, 0.722, 0.8324], ["N", "4e", 0.4458, 0.5802, 0.1144]], "relaxed_in": "r²SCAN+rVV10", "starting_structure": "a measured one from the Crystallography Open Database"}, "ground_state": {"method": "r²SCAN+rVV10", "program": "our DFT code", "energy_above_hull_meV_per_atom": 518, "magnetic_order": "none"}, "notes_on_the_results": {"notes": ["The remaining notes are on the crystal's structure and ground state.", "Its volume ends 7% smaller than in the measured structure from which it began. The calculation leaves out thermal and zero-point expansion."]}, "run_times": {"this_property": ["Our DFT code, r²SCAN+rVV10 single point with Bader charges (72 atoms, 72 k-points): 53 s on 16 vCPUs (Intel Xeon)."]}}